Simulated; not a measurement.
{"formula": "Cs2LaTbS4", "space_group": "P2/m", "property": "refractive index and optical absorption", "method": {"name": "r²SCAN+rVV10 by independent particles, moved to HSE06's gap, without excitons, local fields, phonons or spin–orbit coupling", "program": "our DFT code", "known_error": "We have no test with 4f electrons held in the core, and in our tests on 54 other crystals with direct gaps over 1.2 eV, it missed the refractive index measured below the gap by 3% on average."}, "notes": ["The 4f electrons of Tb are held in the core, so every transition from or to them is missing, and the real crystal can absorb light below these onsets. r²SCAN+rVV10 misplaces the f levels of La, so the transitions from or to them are unreliable.", "The onsets share the error of HSE06's gap. In our tests on six semiconductors with 4f electrons in the core, HSE06's gap was narrower than the measured one, mostly an edge of absorption, by 0.35 eV on average and by up to 0.6.", "The remaining notes are on the crystal's structure and ground state.", "Tb is calculated as trivalent, with its 4f electrons held in the core, so their moment and levels are left out. Its PAW file is pslibrary's, regenerated with an added f projector that was set by agreement with VASP.", "The gap in r²SCAN+rVV10 is usually too narrow, but the 4f levels that are left out, above all Pr's and Tb's, can really lie inside a wide gap, and make the real one narrower still."], "structure": {"cell": {"a": 7.263, "b": 4.188, "c": 8.391, "beta": 106.7}, "sites": [["Cs", "1a", 0, 0, 0], ["Cs", "1e", 0.5, 0.5, 0], ["La", "1f", 0, 0.5, 0.5], ["Tb", "1g", 0.5, 0, 0.5], ["S", "2m", 0.2406, 0, 0.6879], ["S", "2n", 0.282, 0.5, 0.3154]], "relaxed_in": "r²SCAN+rVV10", "starting_structure": "a calculated one from the Alexandria database"}, "values": {"refractive_index_at_long_wavelengths": 2.16, "electronic_permittivity": 4.67, "refractive_index_at_589_nm": 2.27, "refractive_index_at_589_nm_by_polarisation": {"perpendicular to the ab plane": 2.21, "along b": 2.29, "along a": 2.3}, "birefringence_at_long_wavelengths": 0.071, "birefringence_at_589_nm": 0.089, "abbe_number": 14, "onset_of_direct_absorption_at_1_per_μm_eV": 3.38, "onset_above_band_gap_eV": 0.26, "onset_of_direct_absorption_at_10_per_μm_eV": 3.7, "direct_absorption_at_589_nm_per_μm": 0, "efficiency_of_an_ideal_solar_cell_0.5_μm_thick_by_direct_absorption_percent": 1.8}, "ground_state": {"method": "r²SCAN+rVV10", "program": "our DFT code", "energy_above_hull_meV_per_atom": 12, "magnetic_order_without_4f_moments": "none"}, "notes_on_the_results": {"notes": ["Every transition is moved up by 0.58 eV, which makes the least direct gap 3.13 eV, as in HSE06. That is also its band gap.", "The transition across r²SCAN+rVV10's least direct gap, at Γ, is forbidden or nearly so: its Kane energy 2|p|²/m is under 0.01 eV. The first transition at that point whose mean Kane energy is 1 eV or more lies 0.42 eV higher.", "The polarisations' onsets lie close together: their spread, from where one reaches 1 per μm to where all do, is 0.08 eV.", "Up to 10 eV, the mean ε₂, smoothed by 0.1 eV, has peaks of 4.5 at 5.1 eV and 8.5 at 7.7 eV.", "Sunlight (AM1.5G) offers 1.3 mA/cm² above the band gap of 3.13 eV, of which a film 500 nm thick on a mirror, with no reflection at its front, absorbs 0.7. With only the radiative loss of a perfect absorber with that gap, a film's efficiency would be 1.8%."]}, "run_times": {"this_property": ["Our DFT code, HSE06 single point with band energies (8 atoms, 48 k-points, bands at 6 k-points): 1.7 min on 16 vCPUs (Intel Xeon).", "Our DFT code, r²SCAN+rVV10 single point with independent-particle optics (8 atoms, 72 k-points, 36-point k-mesh for the optics, 93 bands, k·p interpolation between the k-points): 85 s on 4 vCPUs (Intel Xeon).", "Our DFT code, r²SCAN+rVV10 single point with independent-particle optics (8 atoms, 72 k-points, 1 k-point for the optics, 36 empty bands): 43 s on 4 vCPUs (Intel Xeon).", "Together these used 35 vCPU-minutes."]}}